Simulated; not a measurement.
{"material": "amorphous SiO₂/largely crystalline HfO₂ with an oxide layer of 75% Nd and 25% Sm", "family": "dipole layers between amorphous silica and largely crystalline hafnia", "design": {"dopant": "Sm", "codopant": "Nd", "share": 75}, "added_cations_1e14_per_cm2": {"Nd": 5.44, "Sm": 1.81}, "method": "Learned potentials made this structure. NEP89 quenched the two films, and PET-MAD relaxed them, and then, with every mass set to 25 u, melted the middle of the stack at 5000 K, held it at 3200 K for 4.5 ps, cooled it to 1400 K in 9 ps and then to 100 K, and relaxed it. r²SCAN in our DFT code at 500 eV (PAW, Γ point, dipole correction) then relaxed it for up to 12 steps, towards 0.12 eV/Å. Atoms tagged 0 stayed where the potentials put them, and those tagged 2 moved as one body. The undoped stacks' and crystalline oxides' values were calculated beforehand in our DFT code, with the same PAW files. A threshold shift is the vacuum step of a blank, which is the same stack with a layer of HfO₂, less this stack's. The learned potential is poor for open 4f shells, so it melted La in place of Nd, and only the DFT relaxation tells the two apart. There Nd is trivalent, with its 4f electrons held in the core, so their levels are left out of the gap. The learned potential is poor for open 4f shells, so it melted Y in place of Sm, and only the DFT relaxation tells the two apart. There Sm is trivalent, with its 4f electrons held in the core, so their levels are left out of the gap.", "check_against_measurements": "This method missed its check: for six elements, differences between mean shifts were 0.32 V off, where 0.25 was allowed and predicting no change gives 0.44. That supports a large change's direction, and not its size. The other quantities are unchecked. No measured shift was compared for Nd. No measured shift was compared for Sm.", "limits": "There is no silicon channel, gate metal or fixed charge, and the layer was put at the interface by hand. The potentials have no explicit long-range electrostatics. PET-MAD's energies favour large dipoles more than r²SCAN's do, so it probably exaggerates differences between layers. The slab's free faces can set its gap. The melt's height is fixed by an assumed volume for each oxide, which the added thickness mostly repeats.", "note": "This is one small glass. Its step scatters from glass to glass by 0.6 to 1.2 V, depending on the layer, so only the mean of many is a prediction. A state's shares are as our DFT code divides it among the atoms, and another division would give other shares.", "caution": "Some of these results are doubtful; see the notes after them.", "zero_of_the_shifts": "The blank only adds HfO₂ to HfO₂, which should shift nothing, yet its vacuum step lies 0.26 ± 0.05 V from that of the stack with no layer, for an unknown cause. So the zero of these shifts is unsure by about that much, and those from the blank were mostly more negative than the measured ones.", "threshold_shift_of_all_cells_V": {"mean": -0.48, "standard_error": 0.07, "cells": 128, "mean_from_the_stack_with_no_layer": -0.215}, "r2SCAN": {"vacuum_step_hafnia_less_silica_eV": -2.823, "slab_gap_eV": 3.266, "highest_filled_state_shares": {"O": 0.96, "Si": 0.02, "Hf": 0.0, "Sm": 0.01, "Nd": 0.01}, "lowest_empty_state_shares": {"O": 0.39, "Si": 0.0, "Hf": 0.61, "Sm": 0.0, "Nd": 0.0}, "threshold_shift_V": 1.528, "largest_force_left_eV_per_angstrom": 0.111, "dopants": {"Nd": {"effective_coordination_number": 5.26, "oxygen_bond_angstrom": 2.389, "share_of_its_oxygens_on_Si": 0.42, "share_of_its_oxygens_on_Hf": 0.5}, "Sm": {"effective_coordination_number": 4.6, "oxygen_bond_angstrom": 2.292, "share_of_its_oxygens_on_Si": 0.75, "share_of_its_oxygens_on_Hf": 0.12}}, "Si_O_Si_bridges": 41, "oxygens_on_one_Si": 14, "O_O_bonds": 0}, "structure_from_the_learned_potentials": {"cell_angstrom": [10.5, 10.5, 29.0], "elements": "O O Si O O O O Si O O O Si O O O Si O Si Si O O O O O O O Si O Si Si O O O Si O O Si O Si O Si O O O O Si O O Si O Si O O O O Si O O Si O O Si Si O O Si Si O Si Si O O O O Hf O O O O O O O O O Hf Hf O Hf Hf O O Hf O Hf O O O Hf O Hf Hf O O O O O O Hf Hf O O O Hf Hf O O Hf O Hf O O Hf O O O Hf O O O O Hf Hf O Hf O O O Hf O O O O Hf Hf Sm O O O O O O Sm O O Nd Nd Nd O O O O Nd Nd Nd", "tags": "10001001100001100100101100100110101011111001100111110011100001001111001122121112221222121112211211212121222122111212121122221221111222112111212111111111111111111111", "positions_angstrom": [[6.39, 9.002, 9.712], [10.329, 9.98, 5.252], [3.38, 1.358, 5.956], [6.757, 5.049, 8.149], [0.732, 9.241, 9.724], [6.169, 8.656, 5.452], [4.841, 9.188, 7.634], [3.498, 9.204, 11.69], [6.068, 8.193, 16.481], [3.032, 5.545, 5.027], [8.821, 7.913, 5.328], [7.364, 7.682, 5.996], [7.902, 3.769, 6.18], [8.468, 7.427, 10.184], [2.337, 4.479, 11.255], [0.332, 0.782, 6.071], [10.494, 8.426, 7.361], [4.149, 2.082, 8.988], [10.331, 9.633, 8.45], [9.469, 2.91, 8.177], [9.081, 4.499, 10.352], [4.723, 3.605, 8.776], [6.815, 3.418, 10.386], [3.079, 2.1, 10.23], [10.488, 4.592, 6.472], [1.016, 7.548, 5.062], [10.134, 3.764, 9.398], [3.54, 8.05, 5.69], [9.413, 3.357, 6.616], [5.648, 6.606, 16.373], [10.063, 1.07, 13.811], [0.295, 0.471, 7.674], [0.584, 2.726, 10.152], [10.304, 8.426, 5.73], [4.092, 6.189, 16.074], [1.853, 0.997, 5.635], [0.494, 9.684, 11.248], [7.769, 7.515, 12.778], [5.05, 0.773, 13.575], [8.942, 2.698, 12.146], [1.943, 2.972, 11.021], [9.912, 2.078, 5.748], [6.963, 6.157, 5.692], [5.214, 0.866, 9.284], [0.692, 4.89, 8.902], [3.625, 4.202, 5.793], [1.872, 6.428, 7.193], [1.915, 9.553, 11.998], [7.768, 8.427, 9.08], [3.81, 9.297, 10.096], [5.941, 4.473, 9.456], [10.28, 0.61, 11.262], [3.558, 1.579, 7.562], [3.666, 2.724, 5.104], [5.39, 2.271, 13.147], [5.049, 9.746, 9.15], [3.738, 7.692, 12.211], [4.324, 0.111, 5.488], [2.386, 6.914, 5.709], [5.187, 4.408, 6.161], [7.48, 7.823, 7.595], [9.028, 7.374, 11.735], [4.714, 9.126, 6.033], [2.556, 3.998, 7.017], [9.865, 8.792, 12.022], [10.268, 1.778, 12.38], [8.013, 3.841, 11.411], [4.038, 0.936, 14.886], [6.7, 4.818, 6.538], [1.29, 4.928, 7.429], [10.08, 6.285, 12.301], [8.779, 9.695, 8.904], [6.374, 5.679, 23.908], [1.124, 8.433, 22.148], [2.981, 3.048, 18.495], [1.116, 5.705, 21.956], [1.401, 10.157, 18.053], [0.935, 2.307, 18.605], [8.339, 7.465, 18.794], [4.628, 8.435, 22.136], [4.627, 0.46, 21.951], [6.375, 0.429, 23.904], [8.126, 4.686, 18.155], [2.872, 5.68, 23.902], [9.877, 9.553, 22.445], [8.123, 1.716, 23.541], [3.214, 6.836, 19.382], [8.123, 6.965, 23.538], [1.209, 0.627, 19.807], [2.855, 4.496, 20.24], [1.225, 5.637, 14.615], [4.624, 1.718, 23.535], [4.623, 3.184, 22.146], [4.49, 0.476, 19.794], [2.919, 1.765, 20.187], [9.874, 8.118, 23.973], [5.791, 6.342, 18.017], [7.975, 0.509, 19.748], [6.372, 8.12, 23.96], [4.772, 5.63, 19.794], [4.624, 6.97, 23.53], [7.606, 9.947, 18.087], [6.372, 2.87, 23.969], [3.988, 1.398, 17.982], [1.12, 3.181, 22.145], [9.871, 5.676, 23.908], [8.13, 8.43, 22.148], [2.166, 5.668, 16.294], [9.869, 4.3, 22.438], [9.871, 2.868, 23.966], [6.266, 7.008, 20.286], [9.915, 4.885, 20.173], [8.006, 5.842, 19.861], [2.871, 4.301, 22.438], [0.814, 7.749, 19.368], [2.877, 8.119, 23.959], [2.576, 8.534, 18.465], [9.877, 0.427, 23.917], [9.926, 3.651, 18.133], [6.18, 1.65, 19.586], [2.872, 2.869, 23.965], [2.877, 9.552, 22.434], [8.13, 0.454, 21.96], [4.625, 5.705, 21.953], [9.852, 10.274, 20.161], [1.122, 1.716, 23.537], [2.878, 0.428, 23.902], [6.326, 2.511, 16.601], [4.55, 9.335, 18.415], [6.348, 9.723, 20.321], [6.66, 3.214, 18.377], [6.374, 4.301, 22.44], [8.12, 3.176, 22.145], [1.121, 6.967, 23.537], [10.038, 3.313, 16.245], [6.511, 4.43, 20.288], [8.121, 5.704, 21.956], [1.293, 5.937, 19.869], [2.745, 3.656, 16.524], [2.761, 9.717, 20.292], [1.12, 0.458, 21.956], [1.817, 7.606, 16.87], [6.381, 9.553, 22.434], [6.448, 8.299, 18.677], [2.22, 6.006, 12.653], [4.164, 5.248, 13.37], [9.798, 10.413, 16.073], [6.542, 5.707, 15.368], [8.582, 2.228, 18.858], [4.749, 4.039, 18.49], [5.497, 5.698, 10.375], [5.71, 6.362, 12.338], [4.423, 10.283, 12.447], [9.199, 7.685, 15.372], [9.919, 8.599, 17.41], [5.566, 0.245, 16.48], [0.832, 1.458, 15.731], [1.04, 5.084, 18.04], [1.312, 2.388, 12.465], [6.38, 0.007, 14.227], [7.455, 4.81, 12.574], [8.586, 9.63, 14.183], [8.987, 5.687, 14.415], [4.887, 3.692, 14.843]]}, "structure_after_r2SCAN": {"cell_angstrom": [10.5, 10.5, 29.0], "elements": "O O Si O O O O Si O O O Si O O O Si O Si Si O O O O O O O Si O Si Si O O O Si O O Si O Si O Si O O O O Si O O Si O Si O O O O Si O O Si O O Si Si O O Si Si O Si Si O O O O Hf O O O O O O O O O Hf Hf O Hf Hf O O Hf O Hf O O O Hf O Hf Hf O O O O O O Hf Hf O O O Hf Hf O O Hf O Hf O O Hf O O O Hf O O O O Hf Hf O Hf O O O Hf O O O O Hf Hf Sm O O O O O O Sm O O Nd Nd Nd O O O O Nd Nd Nd", "tags": "10001001100001100100101100100110101011111001100111110011100001001111001122121112221222121112211211212121222122111212121122221221111222112111212111111111111111111111", "positions_angstrom": [[6.405, 8.998, 9.718], [10.329, 9.98, 5.252], [3.38, 1.358, 5.956], [6.757, 5.049, 8.149], [0.755, 9.147, 9.686], [6.169, 8.656, 5.452], [4.841, 9.188, 7.634], [3.56, 9.142, 11.657], [6.032, 8.08, 16.304], [3.032, 5.545, 5.027], [8.821, 7.913, 5.328], [7.364, 7.682, 5.996], [7.902, 3.769, 6.18], [8.48, 7.41, 10.153], [2.379, 4.46, 11.082], [0.332, 0.782, 6.071], [10.494, 8.426, 7.361], [4.182, 2.066, 8.975], [10.331, 9.633, 8.45], [9.469, 2.91, 8.177], [9.136, 4.443, 10.384], [4.723, 3.605, 8.776], [6.86, 3.35, 10.344], [3.132, 2.031, 10.234], [10.488, 4.592, 6.472], [1.016, 7.548, 5.062], [10.165, 3.747, 9.379], [3.54, 8.05, 5.69], [9.413, 3.357, 6.616], [5.61, 6.493, 16.19], [10.18, 0.906, 13.693], [0.295, 0.471, 7.674], [0.642, 2.684, 10.061], [10.304, 8.426, 5.73], [4.033, 6.124, 16.02], [1.853, 0.997, 5.635], [0.561, 9.612, 11.205], [7.848, 7.463, 12.782], [5.159, 0.721, 13.478], [8.978, 2.548, 12.078], [1.985, 2.945, 10.942], [9.912, 2.078, 5.748], [6.963, 6.157, 5.692], [5.256, 0.854, 9.259], [0.681, 4.91, 8.898], [3.625, 4.202, 5.793], [1.872, 6.428, 7.193], [1.958, 9.412, 11.984], [7.773, 8.43, 9.067], [3.822, 9.272, 10.065], [5.97, 4.437, 9.455], [10.438, 0.573, 11.154], [3.558, 1.579, 7.562], [3.666, 2.724, 5.104], [5.521, 2.216, 13.062], [5.071, 9.738, 9.138], [3.829, 7.651, 12.206], [4.324, 0.111, 5.488], [2.386, 6.914, 5.709], [5.187, 4.408, 6.161], [7.48, 7.823, 7.595], [9.054, 7.365, 11.681], [4.714, 9.126, 6.033], [2.556, 3.998, 7.017], [9.873, 8.795, 11.996], [10.345, 1.702, 12.298], [8.057, 3.728, 11.382], [4.139, 0.927, 14.782], [6.7, 4.818, 6.538], [1.29, 4.928, 7.429], [10.114, 6.272, 12.214], [8.786, 9.7, 8.921], [6.358, 5.542, 23.688], [1.108, 8.296, 21.927], [2.985, 2.907, 18.28], [1.1, 5.569, 21.736], [1.42, 10.03, 17.821], [0.914, 2.154, 18.363], [8.348, 7.365, 18.613], [4.612, 8.298, 21.915], [4.611, 0.323, 21.73], [6.358, 0.292, 23.683], [8.112, 4.553, 17.956], [2.856, 5.544, 23.681], [9.861, 9.416, 22.224], [8.106, 1.579, 23.32], [3.208, 6.699, 19.157], [8.107, 6.828, 23.317], [1.197, 0.479, 19.575], [2.843, 4.358, 20.028], [1.05, 5.521, 14.514], [4.608, 1.581, 23.314], [4.607, 3.047, 21.925], [4.479, 0.333, 19.574], [2.899, 1.622, 19.963], [9.858, 7.981, 23.752], [5.848, 6.189, 17.823], [7.961, 0.378, 19.531], [6.356, 7.984, 23.739], [4.763, 5.499, 19.569], [4.608, 6.833, 23.309], [7.574, 9.836, 17.872], [6.356, 2.733, 23.748], [4.021, 1.277, 17.777], [1.104, 3.044, 21.924], [9.855, 5.539, 23.688], [8.114, 8.293, 21.927], [2.116, 5.532, 16.101], [9.853, 4.163, 22.217], [9.855, 2.731, 23.745], [6.246, 6.881, 20.079], [9.902, 4.757, 19.965], [7.985, 5.725, 19.636], [2.854, 4.164, 22.217], [0.828, 7.625, 19.167], [2.861, 7.983, 23.738], [2.574, 8.381, 18.221], [9.861, 0.291, 23.696], [9.909, 3.53, 17.955], [6.172, 1.515, 19.41], [2.855, 2.732, 23.744], [2.861, 9.416, 22.213], [8.114, 0.317, 21.739], [4.609, 5.568, 21.732], [9.842, 10.126, 19.934], [1.106, 1.58, 23.316], [2.862, 0.292, 23.681], [6.351, 2.36, 16.436], [4.542, 9.218, 18.189], [6.334, 9.582, 20.11], [6.656, 3.074, 18.195], [6.358, 4.165, 22.219], [8.104, 3.04, 21.924], [1.105, 6.83, 23.316], [10.007, 3.239, 16.07], [6.492, 4.302, 20.083], [8.105, 5.568, 21.735], [1.29, 5.809, 19.654], [2.715, 3.486, 16.306], [2.75, 9.572, 20.07], [1.103, 0.321, 21.735], [1.723, 7.476, 16.67], [6.364, 9.416, 22.214], [6.451, 8.168, 18.462], [2.142, 6.006, 12.511], [3.993, 5.088, 13.426], [9.721, 10.346, 16.01], [6.446, 5.613, 15.12], [8.575, 2.099, 18.681], [4.738, 3.914, 18.261], [5.571, 5.627, 10.435], [5.719, 6.22, 12.49], [4.467, 10.251, 12.386], [9.19, 7.629, 15.311], [9.924, 8.505, 17.267], [5.606, 0.116, 16.336], [0.756, 1.367, 15.656], [1.035, 4.943, 17.843], [1.338, 2.418, 12.405], [6.455, -0.092, 14.148], [7.569, 4.687, 12.582], [8.648, 9.543, 14.098], [9.036, 5.652, 14.266], [4.809, 3.484, 14.786]]}, "notes_on_the_results": {"known_limit": "Where our DFT code holds a lanthanide's 4f shell in the core, it uses pslibrary's PAW files with an added f projector. That projector was set by agreement with VASP, so a repeat in VASP isn't wholly independent. "}, "run_times": ["melt and quench of 2 cells with the learned potential PET-MAD, 64 runs (164 atoms): 2,916 to 4,838 s each on 4 vCPUs (AMD EPYC, Intel Xeon).", "r²SCAN relaxation in our DFT code, 128 runs (164 atoms): 154 to 1,115 s each on 16 vCPUs (AMD EPYC, Intel Xeon).", "HSE06 single point in our DFT code, 4 runs (164 atoms): 474 to 1,267 s each on 16 vCPUs (AMD EPYC, Intel Xeon)."]}